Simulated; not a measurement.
{"formula": "KAg2SbS4", "space_group": "I-42m", "property": "relaxed structure and ground state", "method": {"name": "r²SCAN+rVV10", "program": "dft", "spin_orbit_shift_from": {"band gap": "r²SCAN+rVV10+SOC", "formation energy": "r²SCAN+rVV10+SOC"}, "in_general": "The crystal is relaxed with density functional theory in a plane-wave PAW code, using r²SCAN+rVV10, with spin. That is r²SCAN, a meta-GGA functional, with the nonlocal rVV10 term for dispersion forces. DFT starts from a learned potential's guess (PET-MAD or PET-OMat) where that lies near the starting structure, and from the starting structure too where the guess goes far. A few collinear magnetic orders are tried wherever a moment survives, and the relaxation keeps the starting symmetry unless such an order lowers it. All this is at 0 K, for perfectly ordered crystals, without zero-point energy, spin–orbit coupling or a Hubbard U."}, "structure": {"cell": {"a": 6.865, "c": 8.349}, "sites": [["K", "2a", 0, 0, 0], ["Ag", "4d", 0, 0.5, 0.25], ["Sb", "2b", 0, 0, 0.5], ["S", "8i", 0.1996, 0.1996, 0.3409]], "relaxed_in": "r²SCAN+rVV10", "starting_structure": "a measured one from the Crystallography Open Database", "before_relaxation": {"space_group": "I-42m", "cell": {"a": 6.886, "c": 8.438}, "sites": [["K", "2a", 0, 0, 0], ["Ag", "4d", 0, 0.5, 0.25], ["Sb", "2b", 0, 0, 0.5], ["S", "8i", 0.199, 0.199, 0.342]]}}, "values": {"volume_Å3_per_atom": 24.59, "density_g_per_cm3": 4.26, "formation_energy_eV_per_atom": -0.48, "cohesive_energy_eV_per_atom": 3.27, "band_gap_eV": 0.59, "least_direct_gap_eV": 1.34, "formation_energy_with_spin_orbit_eV_per_atom": -0.476, "band_gap_with_spin_orbit_eV": 0.59, "magnetic_order": "none"}, "measured": ["Measured at an unlisted temperature: a = 6.886 Å and c = 8.438 Å (Schimek et al., Journal of Solid State Chemistry, 1996; COD 1509659). The relaxed volume is 1.7% smaller. In the measured cell, the relaxed fractional coordinates put every atom within 0.02 Å of its measured place."], "notes_on_the_results": {"notes": ["Relaxed KAg₂SbS₄: space group I-42m, 8 atoms in the primitive cell, 24.59 Å³ per atom, 4.26 g/cm³", "Neighbours: K has 8 S (4 at 3.20 and 4 at 3.44 Å) [KS₈ triangular dodecahedron]. Ag has 4 S at 2.59 Å [AgS₄, with angles of 95 and 146°]. Sb has 4 S at 2.35 Å [SbS₄ tetrahedron]. S has 1 Sb at 2.35 Å, 2 Ag at 2.59 Å and 2 K at 3.20 and 3.44 Å.", "Formation energy: −0.480 eV per atom, from bcc K (space group Im-3m), fcc Ag (space group Fm-3m), rhombohedral Sb (space group R-3m) and orthorhombic S₈ (space group Fddd).", "Magnetism: no moments survive from a start with parallel spins.", "Band gap (r²SCAN+rVV10): 0.59 eV, indirect, from the zone-boundary point k = (0, 0, 1) to Γ. The least direct gap is 1.34 eV, at the zone-boundary point k = (0, 0, 1). Here k is in the reciprocal axes of the conventional cell.", "Band gap in r²SCAN+rVV10, with spin–orbit coupling: 0.59 eV, against 0.59 eV without it. With it the least direct gap is 1.34 eV.", "In r²SCAN+rVV10 the coupling raises the formation energy by 0.004 eV per atom, to −0.476."]}, "run_times": {"this_calculation": ["r²SCAN+rVV10 single point, 4 runs (8 atoms): from 12 s (192 k-points) to 23 s (6×6×6 k-mesh) on 4 vCPUs (Intel Xeon), summing to 62 s.", "r²SCAN+rVV10 relaxation (8 atoms, 5×5×5 k-mesh, 6 steps): 20 s on 4 vCPUs (Intel Xeon).", "r²SCAN+rVV10 single point with band energies, 2 runs (8 atoms, 5×5×5 k-mesh): 11 s (bands at 66 k-points) and 18 s (bands at 6 k-points) on 4 vCPUs.", "r²SCAN+rVV10+SOC single point with band energies (8 atoms, 75 k-points, bands at 9 k-points): 19 s on 16 vCPUs (Intel Xeon).", "Together these used 12 vCPU-minutes."]}}